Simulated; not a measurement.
{"formula": "ZrNb3(PO4)6", "space_group": "R3", "property": "piezoelectric response", "method": {"name": "PBEsol+U (U = 3.5 eV on Nb), from the Berry phases and stresses of strained cells, the Born charges and the vibrations at Γ, at 0 K", "program": "dft", "known_error": "In our tests of r²SCAN on three crystals like wurtzite, d₃₃ was 2 to 20% from the measured one, and a soft crystal's coefficients, or those whose electrons' and atoms' parts largely cancel, can be much further off; none of those tests was on a magnet or was in PBEsol+U."}, "notes": ["The remaining notes are on the crystal's structure and ground state.", "r²SCAN can choose the wrong magnetic order, or give one to a crystal that really has none."], "caution": "The crystal's structure or ground state is in some doubt; see the notes after the results.", "values": {"largest_longitudinal_e_C_per_m2": null, "largest_longitudinal_d_pC_per_N": null, "largest_shear_d_pC_per_N": null, "size_of_hydrostatic_d_pC_per_N": null, "largest_longitudinal_g_mV_m_per_N": null, "largest_thickness_coupling_k2_percent": null, "largest_shear_thickness_coupling_k2_percent": null, "largest_clamped_film_e31f_C_per_m2": null, "largest_harvesting_figure_GPa": null, "e_C_per_m2": null, "d_pC_per_N": null}, "structure": {"cell": {"a": 8.784, "c": 22.283}, "sites": [["Zr", "3a", 0, 0, 0.0003], ["Nb", "3a", 0, 0, 0.2186], ["Nb", "3a", 0, 0, 0.502], ["Nb", "3a", 0, 0, 0.7189], ["P", "9b", 0.0492, 0.3834, 0.7769], ["P", "9b", 0.0566, 0.6747, 0.2776], ["O", "9b", 0.0066, 0.8222, 0.5547], ["O", "9b", 0.0257, 0.8314, 0.2683], ["O", "9b", 0.0431, 0.2083, 0.056], ["O", "9b", 0.042, 0.2075, 0.7691], ["O", "9b", 0.154, 0.4728, 0.1207], ["O", "9b", 0.1596, 0.7072, 0.6172], ["O", "9b", 0.1606, 0.4748, 0.833], ["O", "9b", 0.1706, 0.7117, 0.3332]], "relaxed_in": "r²SCAN", "starting_structure": "a guess, made by putting other elements into another crystal's structure, and relaxing or resizing it with learned potentials"}, "ground_state": {"method": "r²SCAN", "program": "dft", "energy_above_hull_meV_per_atom": 0, "magnetic_order": "ferromagnetic"}, "notes_on_the_results": {"notes": ["No reliable coefficients were found. In r²SCAN the gap is under 0.3 eV, so the crystal was relaxed again in PBEsol+U, with a U of 3.5 eV on Nb. These results are for that crystal, and the structure that is given is the one from which it began. The new cell is 0.8% larger, and its gap on the k-mesh is 1.25 eV. A vibration at Γ is imaginary, at 273i cm⁻¹, so in PBEsol+U the crystal would distort, unless zero-point motion or heat holds it. The response to a strain is given only at a minimum. That vibration's kinetic energy is 94% O.", "The remaining notes are on the crystal's structure and ground state.", "Without a U, the gap in r²SCAN of a compound with moments on an open d shell can be several times too narrow."]}, "run_times": {"this_property": ["PBEsol+U single point, 2 runs (34 atoms, 25 k-points, spin-polarised): 40 to 43 s each on 4 vCPUs (Intel Xeon).", "PBEsol+U single point (34 atoms, 98 k-points, spin-polarised): 72 s on 16 vCPUs (Intel Xeon).", "PBEsol+U search for the lowest filling of the orbitals (34 atoms, 9 k-points, spin-polarised, light settings): 4.2 min on 4 vCPUs (Intel Xeon).", "PBEsol+U relaxation (34 atoms, 50 k-points, spin-polarised, 9 steps): 71 s on 16 vCPUs (Intel Xeon).", "PBEsol+U single point with band energies, 3 runs (34 atoms, 98 k-points, spin-polarised): from 43 s (bands at 45 k-points) to 90 s (bands at 35 k-points) on 16 vCPUs, summing to 3.1 min.", "PBEsol+U DFPT Γ-point phonons, permittivity and Born charges with their ground state (34 atoms, 4×4×4 k-mesh, 4×4×4 k-mesh for the field's response in a reduced basis, spin-polarised): 94 min on 32 vCPUs (Intel Xeon).", "Together these used 52 vCPU-hours."]}}